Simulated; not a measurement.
{"formula": "YO", "space_group": "R-3m", "property": "phonon spectrum", "method": {"name": "harmonic phonons by finite displacements in r²SCAN", "program": "The DFT code for the forces and phonopy 4.13 for the interpolation, with our own scripts for the force constants and sums", "known_error": "In our tests on crystals that r²SCAN makes metals without moments, the entropy at 298 K was typically 2% from the measured one and at worst 13% too low (13 crystals), the highest optical frequency at Γ, without any longitudinal shift, typically 4% and at worst 14% (14), and the zone's boundary wasn't tested."}, "notes": ["The force constants are from frozen waves at 8 distinct wavevectors, on a superlattice that is at least 14 Å across.", "The electrons are smeared by 0.15 eV, which weakens any anomaly that comes from the Fermi surface.", "The sums over the modes are given whether or not the crystal survives to each temperature, and leave out anharmonicity, thermal expansion and the electrons' part.", "The k-points can move a metal's low modes far: in our tests a denser mesh raised one by half in one metal, and made a large imaginary one real in another.", "An instability that the Fermi surface causes between the calculated wavevectors could be missed, as could a weak one to a uniform strain.", "The Debye temperature is that of a Debye spectrum with the same mean frequency, and can lie far from the usual one, which rests on the sound waves.", "The dispersion's lines are in the reciprocal axes of the conventional cell, and run from Γ up to the wave that doubles the primitive cell. A point with * is interpolated, which is least sure for the lowest branches, and can make a real mode imaginary.", "Wavevectors q are in the reciprocal axes of the conventional cell."], "caution": "Some of these results are doubtful; see the notes after them.", "structure": {"cell": {"a": 3.596, "c": 19.363}, "sites": [["Y", "3a", 0, 0, 0], ["Y", "3b", 0, 0, 0.5], ["O", "6c", 0, 0, 0.1131]], "relaxed_in": "r²SCAN", "starting_structure": "a calculated one from the Alexandria database"}, "values": {"has_imaginary_modes": false, "highest_frequency_cm-1": 598, "optical_frequencies_at_gamma_cm-1": [102, 102, 216, 273, 273, 368, 368, 387, 598], "frequencies_at_zone_boundary_cm-1": {"q = (0, 0, 3/2)": [67, 67, 78, 78, 156, 167, 274, 274, 368, 368, 477, 579], "q = (0, 1/2, 1)": [101, 102, 155, 161, 167, 261, 300, 318, 330, 393, 454, 523], "q = (1/2, 0, 1/2)": [113, 115, 146, 158, 174, 244, 312, 316, 330, 371, 487, 510]}, "dispersion_cm-1": {"(ζ, 0, 0)": {"ζ = 0": [0, 0, 0, 102, 102, 216, 273, 273, 368, 368, 387, 598], "ζ = 3/8*": [93, 101, 146, 155, 184, 235, 299, 304, 343, 387, 442, 543], "ζ = 3/4": [99, 108, 115, 139, 158, 206, 289, 326, 338, 355, 472, 550], "ζ = 9/8*": [63, 79, 103, 107, 133, 194, 277, 300, 355, 364, 456, 577], "ζ = 3/2": [101, 102, 155, 161, 167, 261, 300, 318, 330, 393, 454, 523]}, "(ζ, ζ, 0)": {"ζ = 0": [0, 0, 0, 102, 102, 216, 273, 273, 368, 368, 387, 598], "ζ = 1/6*": [72, 100, 138, 141, 197, 202, 292, 311, 350, 378, 424, 559], "ζ = 1/4": [93, 137, 159, 160, 202, 238, 274, 319, 339, 416, 435, 528], "ζ = 1/3*": [103, 155, 160, 161, 224, 232, 268, 326, 331, 434, 443, 508], "ζ = 1/2": [101, 102, 155, 161, 167, 261, 300, 318, 330, 393, 454, 523]}, "(0, 0, ζ)": {"ζ = 0": [0, 0, 0, 102, 102, 216, 273, 273, 368, 368, 387, 598], "ζ = 3/8*": [20, 20, 49, 100, 100, 213, 273, 273, 368, 368, 399, 597], "ζ = 3/4*": [39, 39, 93, 95, 95, 203, 273, 273, 368, 368, 429, 592], "ζ = 9/8*": [56, 56, 86, 86, 130, 186, 274, 274, 368, 368, 462, 584], "ζ = 3/2": [67, 67, 78, 78, 156, 167, 274, 274, 368, 368, 477, 579]}}, "density_of_states": {"bin_width_cm-1": 40, "percent_of_modes": [0, 3, 14, 15, 10, 5, 5, 11, 12, 6, 3, 5, 4, 4, 2]}, "mean_frequency_cm-1": 267, "mean_frequency_by_element_cm-1": {"Y": 161, "O": 374}, "debye_temperature_of_the_mean_frequency_K": 513, "widest_gap_cm-1": 0, "zero_point_energy_meV_per_atom": 49.7, "vibrational_free_energy_meV_per_atom": {"50 K": 50, "100 K": 47, "200 K": 35, "298 K": 14, "600 K": -89, "1000 K": -284}, "vibrational_entropy_J_per_K_mol_atoms": {"50 K": 1.6, "100 K": 6.5, "200 K": 16.5, "298 K": 24.4, "600 K": 40.4, "1000 K": 52.8}, "isochoric_heat_capacity_J_per_K_mol_atoms": {"50 K": 4.0, "100 K": 10.5, "200 K": 18.1, "298 K": 21.3, "600 K": 23.9, "1000 K": 24.6}, "isochoric_specific_heat_at_298_K_J_per_g_K": 0.406, "mean_on_site_force_constant_N_per_m": {"Y": 163, "O": 142}, "rms_displacement_along_one_axis_at_298_K_Å": {"Y": 0.074, "O": 0.081}, "rms_displacement_along_one_axis_at_0_K_Å": {"Y": 0.037, "O": 0.057}, "rms_displacement_by_axis_at_298_K_Å": {"Y": {"c": 0.075, "perpendicular to c": 0.074}, "O": {"c": 0.072, "perpendicular to c": 0.084}}}, "ground_state": {"method": "r²SCAN", "program": "dft", "energy_above_hull_meV_per_atom": 88, "magnetic_order": "none"}, "notes_on_the_results": {"notes": ["The zone's boundary is listed only where a wave doubles the cell. The softest mode there has 80% of its kinetic energy on Y and 20% on O, and moves the atoms mostly perpendicular to c. Y moves furthest.", "The spectrum has no gap wider than 6 cm⁻¹.", "It's calculated as a metal, without LO–TO splitting, so if the real crystal has a gap, the top of each band of modes may be too low.", "The remaining notes are on the crystal's structure and ground state.", "The ground state's bands, in r²SCAN, touch or overlap only slightly, and that functional can close a real gap."]}, "run_times": {"this_property": ["r²SCAN single point (4 atoms, 2,048 k-points): 18 s on 4 vCPUs (Intel Xeon).", "r²SCAN single point, 33 runs: from 12 s (8 atoms, 1,024 k-points) to 95 s (16 atoms, 512 k-points) on 16 vCPUs, summing to 24 min.", "phonopy, phonon spectrum and thermal properties from given force constants (4 atoms): 2 s on 4 vCPUs (Intel Xeon).", "phonopy, phonon density of states from given force constants (4 atoms): 2 s on 4 vCPUs (Intel Xeon).", "phonopy, phonon dispersion from given force constants (4 atoms): 1 s on 4 vCPUs (Intel Xeon).", "Together these used 6.5 vCPU-hours."]}}